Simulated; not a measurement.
{"formula": "Al4SbAs3", "space_group": "P-43m", "property": "point defect", "of": {"defect": "Ho on Al's site"}, "method": {"name": "HSE06 supercell at one k-point, with the atoms held where r²SCAN+rVV10 left them after a search in PBEsol, and corrected for its size, with the 4f electrons of Ho held in the core, as many as Ho³⁺ has", "program": "VASP 6.6.1, with our DFT code for the band gap and the permittivities, and pydefect 0.10.1 for the correction", "known_error": "This sort of defect wasn't checked systematically, but donors' levels deeper than 0.1 eV were 0.3 eV from measured ones on average, and anion vacancies' 0.5 eV; any level at which the 4f shell of Ho gains or loses an electron is missing, and so is any charge that needs one."}, "notes": ["Charges from +2 to −2 were calculated, in a supercell of 48 atoms whose images lie 10.0 Å apart. There, at one mean-value k-point, away from Γ, VASP relaxed 17 defect structures with PBEsol, and then, with r²SCAN+rVV10, the best at each charge that the defect held. A relaxation stops, often at its first step in the second functional, once it is predicted to gain under 4 meV more in the first or 8 meV in the second, and that gain is counted. One that runs out of steps may have up to 50 meV left. The size correction (after Kumagai and Oba) uses a static permittivity of 10.7.", "The 4f electrons of Ho are held in the core, so any band edge, level or trapping that they would bring is left out.", "An electron that might trap itself beside it wasn't sought. Only the nearest neighbours are listed, so longer bonds may be left out.", "The remaining notes are on the crystal's structure and ground state.", "Without spin–orbit coupling, a narrow gap in r²SCAN+rVV10 of a compound of Sb, Te, Hg or Tl can be too wide as well as too narrow.", "With spin–orbit coupling a gap in r²SCAN+rVV10 is usually too narrow, so it needn't be nearer the real one than the gap without."], "values": {"host_band_gap_eV": 1.36, "stable_charges": [0], "transition_levels": []}, "structure": {"cell": {"a": 5.79}, "sites": [["Al", "4e", 0.2591, 0.2591, 0.2591], ["Sb", "1a", 0, 0, 0], ["As", "3c", 0, 0.5, 0.5]], "relaxed_in": "r²SCAN+rVV10", "starting_structure": "an ordered model of a disordered alloy, made by putting other elements into a structure from the Materials Project or the Crystallography Open Database and relaxing it with the learned potential PET-OMat"}, "ground_state": {"method": "r²SCAN+rVV10", "program": "our DFT code", "energy_above_hull_meV_per_atom": 30, "magnetic_order": "none"}, "repeats": [{"of": "the study of a defect in HSE06", "report": ["Our DFT code repeated one HSE06 run for each charge that counts, on the structure that was picked from VASP's runs, with other PAW files. Counting from the valence-band top, it has no level in the gap. VASP's values are in brackets. The gap, the step from the supercell's k-point to the true valence-band top and the permittivity weren't repeated. Our DFT code's orbitals weren't examined, so VASP's runs decide which states count. The f projector that our DFT code uses for Ho was set by agreement with VASP, so this repeat isn't wholly independent.", "VASP finds no donor level, and the states that our DFT code repeated give none. VASP finds no acceptor level, and the states that our DFT code repeated give none."], "run_times": {"this_calculation": ["Our DFT code, HSE06 single point, 2 runs (48 atoms, 1 k-point): 2.0 min and 4.4 min (spin-polarised, charged cell) on 16 vCPUs (AMD EPYC).", "Our DFT code, HSE06 single point (48 atoms, 1 k-point): 37 s on 16 vCPUs (AMD EPYC).", "pydefect, finite-size charge corrections: 2 s on 4 vCPUs (Intel Xeon).", "Our DFT code, r²SCAN+rVV10 single point with band energies (8 atoms, 5×5×5 k-mesh, bands at 26 k-points): 10 s on 4 vCPUs (AMD EPYC).", "Together these used 1.9 vCPU-hours."]}}], "notes_on_the_results": {"notes": ["VASP then ran HSE06 on two of the defect's structures and on the perfect cell, with the atoms held. Those are the states that were stable in r²SCAN or might become so, and the hybrid hasn't tested any other charge. The valence-band top is the perfect cell's highest level, moved by r²SCAN's step from its k-point to the true top, and the gap of 1.4 eV is HSE06's by our DFT code. These values leave out spin–orbit coupling, which narrows the ground state's gap by 0.14 eV.", "The defect is neutral at every Fermi level, with no level found in the gap. No positive state was found to be stable in the gap (though the crossing (+1/0) lies only 0.24 eV inside the valence band). No negative state was found to be stable in the gap.", "Counting from the valence-band top, the study from r²SCAN+rVV10's energies, in the same gap, has no level in the gap.", "At a charge of 0, it has 3 As at 2.71 Å and 1 Sb at 2.91 Å, where Al had 3 As at 2.48 Å and 1 Sb at 2.60 Å, and lies 0.4 Å off the site."]}, "run_times": {"this_property": ["Our DFT code, r²SCAN single point, 2 runs (8 atoms): 7 s (54 k-points) and 8 s (256 k-points) on 4 vCPUs (AMD EPYC).", "Our DFT code, r²SCAN single point with band energies, 3 runs (8 atoms): from 5 s (54 k-points, bands at 2 k-points) to 8 s (54 k-points, bands at 19 k-points) on 4 vCPUs (AMD EPYC), summing to 19 s.", "Our DFT code, HSE06 single point with band energies (8 atoms, 5×5×5 k-mesh, bands at 1 k-point): 29 s on 16 vCPUs (AMD EPYC).", "Our DFT code, r²SCAN DFPT Γ-point phonons, permittivity and Born charges with their ground state (8 atoms, 108 k-points, 500-point k-mesh for the density and further k-points of its own for the field's response): 20 s on 16 vCPUs (AMD EPYC).", "pydefect, finite-size charge corrections, 21 runs: 2 to 4 s each on 4 vCPUs, summing to 48 s.", "Its runs, timed or not, include those on the perfect crystal, and the semilocal search for the defect's structures."]}}